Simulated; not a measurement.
{"formula": "CsLiSO4", "space_group": "Pnma", "property": "the elastic constants, and the bulk, shear and Young's moduli, in a hybrid", "method": {"name": "small strains in a hybrid, starting from the crystal as relaxed in r²SCAN0", "program": "dft", "run_in": "r²SCAN0", "in_general": "The crystal is strained slightly along each independent direction, in the hybrid that relaxed it and its own magnetic order. Each cell's atoms are relaxed on a coarse k-mesh, and r²SCAN's change of stress on a fine one corrects for that, except in a magnetic or correlated insulator, or where a strain nearly closes r²SCAN's gap. The moduli are Hill's means at 0 K. The DFT code relaxes the crystal and each strained cell's atoms, and gives the stresses. Our own scripts combine them and fit the constants."}, "values": {"bulk_modulus_in_GPa": null, "shear_modulus_in_GPa": null, "Young's_modulus_in_GPa": null}, "structure": {"cell": {"a": 8.627, "b": 5.427, "c": 9.506}, "sites": [["Cs", "4c", 0.004, 0.25, 0.2174], ["Li", "4c", 0.3208, 0.25, 0.9168], ["S", "4c", 0.2085, 0.25, 0.5797], ["O", "4c", 0.0394, 0.25, 0.5785], ["O", "4c", 0.2647, 0.25, 0.7249], ["O", "8d", 0.2327, 0.5301, 0.0072]], "relaxed_in": "r²SCAN0", "starting_structure": "a measured one from the Crystallography Open Database"}, "notes_on_the_results": {"notes": ["There are no elastic constants in r²SCAN0. The strained cells are first relaxed in r²SCAN, from the hybrid's structure. There a strain of about 1% moves atoms by up to 0.30 Å, too far for the stresses to be taken as linear in it. So in that functional, and at that lattice, the crystal is very soft along that motion, or unstable."]}, "run_times": {"this_calculation": ["r²SCAN relaxation in a fixed cell for the elastic constants, 7 runs (28 atoms, 54 k-points): from 50 s (8 steps) to 2.5 min (16 steps) on 16 vCPUs, summing to 10 min."]}}